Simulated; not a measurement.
{"step": "CHC(O)O* → CC(O)O* + H*", "face": "Mo(321)", "about": "Part of a network of reactions for the thermal atomic layer deposition of Mo on itself. The slab was cut from the crystal at rev-vdW-DF2's lattice (a = 3.149 Å), and is 8.2 Å thick, with its lowest 45% of atoms held. It has narrow (110) terraces, between close-packed steps. In rev-vdW-DF2's tests of this slab with Cl, CO and an adatom, a finer k-mesh than the energies' moved an energy of adsorption by up to 0.02 eV (0.9%), a wider cell (where the site was the same) by 0.010 eV (0.5%), and more held layers by 0.007 eV (0.4%), where the percentages are of those energies' mean size.", "method": "Plane-wave PAW DFT in our DFT code. rev-vdW-DF2 made the structures and vibrations, from starts that learned potentials proposed, and r²SCAN+rVV10, optB88-vdW and RPBE are single points on those structures. optB88-vdW is close kin to rev-vdW-DF2, so their agreement shows little, and RPBE has no dispersion, so it binds large fragments too weakly. A star marks what is adsorbed. Each fragment is alone in its cell on a clean face, where a film that grows is crowded and rough. Energies are electronic, with no zero-point energy unless they say so. The slab is Mo66, with its lowest 30 atoms held, in a cell of 1.11 nm² by 25 Å, with a dipole correction. Its k-mesh is 2×2 shifted for structures and 3×3 for energies, which are extrapolated from a Gaussian smearing of 0.2 eV. Each energy had a search for lower electronic states. rev-vdW-DF2's also tested for a magnet, and the other methods have spin only where it found one. Wavenumbers are with the slab held still, so by the reduced mass the stretch of a bond to one of its atoms is too low, by up to about half where that atom is much the lighter. Reactants and products are each at their lowest found, and apart, from runs that aren't among those timed here. Atoms count as bonded within 1.22 times the sum of their covalent radii plus 0.1 Å, and hollows of different stacking aren't told apart.", "search": "The learned potential PET-MAD began 18 scans and 40 guesses with the bonds half made, and refined the lowest, which it also tried at 24 other places. Another learned potential climbed from 32 copies of the lowest tops. A second search began from a low pose of CHC(O)O* that DFT had relaxed. DFT tried 5 of the lowest paths, and a lower one may exist. Moves between sites and conformers are taken to be faster than the step. One calculator jumped between all these structures, which is the likely cause of any warning on its trajectory's energy.", "known_errors": ["Against 15 barriers of small molecules on Ru, Rh, Ir and NiAl, derived from measurements (three are those of functionals that match molecular beams, one of them RPBE), the mean absolute error was 0.41 eV (46% of the mean size) in rev-vdW-DF2, 0.50 (55%) in r²SCAN+rVV10, 0.35 (39%) in optB88-vdW and 0.16 (18%) in RPBE. On average rev-vdW-DF2 put the 7 from the gas 0.56 eV (77%) too low, the 5 splittings on the surface 0.29 eV (31%) too low and the 3 recombinations 0.28 eV (22%) too high. In rev-vdW-DF2, 29 differences between them of over 0.2 eV (0.87 on average) were 58% off, and 86% had the right sign. So rev-vdW-DF2 missed our pass mark (0.2 eV and 25%, with differences under 50% off and 85% right in sign). RPBE met it. Trends between faces are barely tested. No measured case had a halogen, a precursor or a large ligand, or was on Mo or a silicide.", "A random 162 steps were searched again on PET-MAD alone, about three times as hard and from another seed. In rev-vdW-DF2 its top was over 0.1 eV lower (about 14% of a typical barrier) in 24, and that much higher in 11. Only 10 of the lower ones were converged saddles that lead to the products, and those were at most 0.5 eV lower.", "As a test of the program alone, VASP made r²SCAN+rVV10 single points on the same structures for 1099 steps of smaller fragments without spin. Its barriers differed from our DFT code's by a mean 0.004 eV (0.6% of their mean size), and by at most 0.03."], "outcome": "The top is a saddle that was converged on DFT's forces, with a negative curvature along its mode. DFT relaxations from its two sides gave the structures before and after it. Those could stop at 0.05 eV/Å, so either may be a shelf and no true minimum.", "top_above_the_reactants_eV": {"rev-vdW-DF2": 0.42, "r²SCAN+rVV10": 0.45, "optB88-vdW": 0.44, "RPBE": 0.45, "range": "0.03 eV, 7% of their mean size (0.03 eV without RPBE)"}, "reaction_energy_eV": {"rev-vdW-DF2": -0.53, "r²SCAN+rVV10": -0.59, "optB88-vdW": -0.54, "RPBE": -0.47, "range": "0.12 eV, 23% of their mean size (0.06 eV without RPBE)", "signs": "agree"}, "rates": {"about": "By transition-state theory, at kT/h over the highest in free energy of the top and the two sides, with no tunnelling, diffusion or count of equivalent paths. Where two fragments meet, a constant is per site, and is to be multiplied by both coverages. The adsorbate's atoms vibrate harmonically on a rigid slab, with imaginary modes and those under 50 cm⁻¹ raised to that, which understates the entropy of what is loosely bound.", "°C": [200, 300, 400], "forward": {"rev-vdW-DF2_zero_point_change_to_the_top_eV": -0.12, "rev-vdW-DF2_prefactor_over_the_top_at_300_°C_per_s": "1.2e+13", "log10_rate_constant_per_s": {"rev-vdW-DF2": [9.8, 10.5, 10.9], "r²SCAN+rVV10": [9.5, 10.2, 10.7], "optB88-vdW": [9.6, 10.3, 10.8], "RPBE": [9.5, 10.2, 10.7], "range": [0.3, 0.3, 0.2], "range_without_RPBE": [0.3, 0.3, 0.2]}}, "backward": {"rev-vdW-DF2_zero_point_change_to_the_top_eV": -0.03, "rev-vdW-DF2_prefactor_over_the_top_at_300_°C_per_s": "6.1e+12", "log10_rate_constant_per_s": {"rev-vdW-DF2": [2.9, 4.6, 5.9], "r²SCAN+rVV10": [1.9, 3.8, 5.2], "optB88-vdW": [2.6, 4.4, 5.7], "RPBE": [3.2, 4.9, 6.1], "range": [1.3, 1.1, 0.9], "range_without_RPBE": [1.0, 0.8, 0.7]}}}, "in_rev-vdW-DF2": {"apart": {"CHC(O)O*": "C to 3 Mo (×2); H to 1 Mo; O to 1 Mo (×2)", "CC(O)O*": "C to 4 Mo; C to 1 Mo; O to 1 Mo; O to 2 Mo", "H*": "H to 2 Mo"}, "along_the_path": {"before": {"eV_against_the_top_on_the_structures_mesh": -0.41, "parting_C1–H2_Å": 1.17, "bonded": "C to 3 Mo (×2); H to 1 Mo; O to 1 Mo (×2)"}, "top": {"eV_against_the_top_on_the_structures_mesh": 0.0, "parting_C1–H2_Å": 1.69, "bonded": "C to 3 Mo (×2); H to 1 Mo; O to 1 Mo (×2)"}, "after": {"eV_against_the_top_on_the_structures_mesh": -0.88, "parting_C1–H2_Å": 2.82, "bonded": "C to 3 Mo (×2); H to 3 Mo; O to 1 Mo (×2)"}}, "at_the_top": {"bonds_to_the_slab_Å": {"C1–Mo(s)": [2.13, 2.16, 2.21], "H2–Mo(s)": [1.77], "C3–Mo(s)": [2.54, 2.61, 2.68], "O4–Mo(s)": [1.99], "O5–Mo(s)": [2.01]}, "own_bonds_Å": {"C1–C3": 1.45, "C3–O4": 1.34, "C3–O5": 1.33}, "bader_charge_e": -1.87, "bader_charges_e": {"C1": -0.72, "H2": -0.14, "C3": 1.14, "O4": -1.06, "O5": -1.09}, "work_function_eV": {"clean": 4.45, "with_it": 4.84}, "d_band_centre_of_the_bonded_atoms_when_clean_eV": -0.19, "largest_move_of_a_slab_atom_Å": 0.21, "wavenumbers_cm-1": "886i 169 243 280 339 400 420 429 569 610 651 923 1146 1198 1706", "structure_Å": "C1 0.00 0.00 0.40; H2 -0.83 1.39 0.87; C3 -0.80 -0.91 1.20; O4 -2.01 -0.59 1.67; O5 -0.34 -2.09 1.60; Mo(s) -1.04 -0.61 -1.45; Mo(s) 1.86 -0.06 -0.64; Mo(s) -0.08 1.89 -0.65; Mo(s) -3.08 -1.25 0.13; Mo(s) -0.92 -3.26 0.07"}}, "run_times": ["a search for a fragment's poses with the learned potential PET-MAD (71 atoms): 438 s on 16 vCPUs (Intel Xeon).", "a search for a step's saddles with the learned potential PET-MAD, 2 runs (71 atoms): 223 to 501 s each on 16 vCPUs (AMD EPYC).", "rev-vdW-DF2 search for a saddle and its ends in our DFT code, with the learned potential PET-MAD choosing the steps, 2 runs (71 atoms): 785 to 903 s each on 16 vCPUs (AMD EPYC).", "rev-vdW-DF2 relaxation of a slab in our DFT code (66 atoms): 29 s on 16 vCPUs (AMD EPYC).", "rev-vdW-DF2 single point on a slab in our DFT code, with a search for lower electronic states, 3 runs (66 to 71 atoms): 16 to 337 s each on 16 vCPUs (AMD EPYC).", "r²SCAN+rVV10 single point on a slab in our DFT code, with a search for lower electronic states, 2 runs (66 to 71 atoms): 117 to 200 s each on 16 vCPUs (AMD EPYC).", "optB88-vdW single point on a slab in our DFT code, with a search for lower electronic states, 2 runs (66 to 71 atoms): 36 to 99 s each on 16 vCPUs (AMD EPYC, Intel Xeon).", "RPBE single point on a slab in our DFT code, with a search for lower electronic states, 2 runs (66 to 71 atoms): 34 to 147 s each on 16 vCPUs (AMD EPYC, Intel Xeon).", "searches for saddles and their ends with a learned potential, and not DFT (71 atoms): 28 s on one shared H100.", "rev-vdW-DF2 force constants of an adsorbate by finite differences in our DFT code (71 atoms): 504 s on 16 vCPUs (AMD EPYC)."]}